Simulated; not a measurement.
{"formula": "Rb2KGaF6", "space_group": "Fm-3m", "property": "dielectric response", "method": {"name": "r²SCAN perturbation theory, at 0 K", "program": "dft", "known_error": "In our tests against measurements, in r²SCAN, electronic permittivities of main-group and closed-shell compounds were typically 4% too high (65 crystals)."}, "notes": ["The indices and the reflectance, at normal incidence, hold well below the gap and above the vibrations, and the polarisability is by Clausius and Mossotti's relation.", "Tensors have x along a and y in the plane of a and b, and a Born tensor is that of the atom at its site's listed position, with a row for each direction of the field.", "The listed frequencies are harmonic, at Γ and transverse, with each degenerate set given once, and a negative one is imaginary. Stability away from Γ wasn't calculated.", "The remaining notes are on the crystal's structure and ground state.", "The gap of a halide in r²SCAN is typically 25 to 35% too narrow, by our tests."], "caution": "Some of these results are doubtful; see the notes after them.", "values": {"static_permittivity": null, "electronic_permittivity": 2.05, "ionic_permittivity": null, "refractive_index": 1.43, "principal_refractive_indices": [1.43, 1.43, 1.43], "birefringence": 0.0, "reflectance_below_the_gap": 0.031, "electronic_polarisability_Å3_per_formula_unit": 10.5, "static_permittivity_tensor": null, "electronic_permittivity_tensor": [[2.05, 0, 0], [0, 2.05, 0], [0, 0, 2.05]], "born_charges_e": [{"site": "Rb", "mean": 1.22}, {"site": "K", "mean": 1.22}, {"site": "Ga", "mean": 2.87}, {"site": "F", "mean": -1.09, "tensor": [[-1.45, 0, 0], [0, -0.91, 0], [0, 0, -0.91]]}], "infrared_active_frequencies_cm-1": [72, 183, 282, 492], "permittivity_that_each_adds": null, "other_optical_frequencies_cm-1": [-40, 67, 157, 258, 397, 549], "highest_polar_longitudinal_frequency_cm-1": 540}, "structure": {"cell": {"a": 8.79}, "sites": [["Rb", "8c", 0.25, 0.25, 0.25], ["K", "4a", 0, 0, 0], ["Ga", "4b", 0.5, 0.5, 0.5], ["F", "24e", 0.2843, 0, 0]], "relaxed_in": "r²SCAN", "starting_structure": "a calculated one from the Materials Project"}, "ground_state": {"method": "r²SCAN", "program": "dft", "energy_above_hull_meV_per_atom": 0, "magnetic_order": "none"}, "notes_on_the_results": {"notes": ["The static permittivity is too unsure to count as a result. A vibration at Γ is imaginary, at 40i cm⁻¹, so in r²SCAN the crystal would distort, unless zero-point motion or heat holds it. The ions' response holds only at a minimum. Moving the atoms along the vibration at 40i cm⁻¹ would lower the space group to I4/m, R-3 or C2/m, or further, depending on how its components are combined. As calculated, the static permittivity would be 8.42.", "The lowest optical vibration's kinetic energy is 100% F, and the highest one's 100% F.", "The structure's symmetry forbids piezoelectricity."]}, "run_times": {"this_property": ["r²SCAN DFPT Γ-point phonons, permittivity and Born charges with their ground state (10 atoms, 4×4×4 k-mesh, further k-points of its own for the field's response): 30 s on 4 vCPUs (AMD EPYC)."]}}